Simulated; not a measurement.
{"formula": "Hf3Fe2Ag", "space_group": "P4/mmm", "property": "altermagnetism and spin splitting", "method": {"name": "r²SCAN", "program": "dft", "known_error": "Its classing of a given order agreed with a second analysis for all 137 antiferromagnets in our tests, so it is as sure as the calculated order and structure."}, "notes": ["The values leave out spin–orbit coupling.", "The remaining notes are on the crystal's structure and ground state.", "r²SCAN puts the magnetic metals Cr, Fe and Co too low in energy beside many of their compounds, so one that has been made can seem unstable, most of all where that element is among its competing phases.", "r²SCAN can give a metal moments that are too large, or that the real one lacks, and can choose the wrong order."], "structure": {"cell": {"a": 3.17, "c": 10.198}, "sites": [["Hf", "1a", 0, 0, 0], ["Hf", "2g", 0, 0, 0.3038], ["Fe", "2h", 0.5, 0.5, 0.16], ["Ag", "1d", 0.5, 0.5, 0.5]], "relaxed_in": "r²SCAN", "starting_structure": "a calculated one from the Alexandria database"}, "values": {"is_altermagnet": false, "largest_spin_moment_within_a_sphere_μB": 1.46}, "ground_state": {"method": "r²SCAN", "program": "dft", "energy_above_hull_meV_per_atom": 89, "magnetic_order": "antiferromagnetic"}, "notes_on_the_results": {"notes": ["In the calculated order, spins are parallel out to 6.34 Å, and opposed in all of the Fe–Fe pairs at 6.94 Å and in none at 7.09 Å. The real crystal's pattern can be another.", "It isn't an altermagnet, since a translation takes one spin's atoms to the other's, which makes the two spins' bands the same at every k-point. None of the orders that were searched is one."]}}